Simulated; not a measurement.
{"formula": "Nd3TiSb5", "space_group": "P6_3/mcm", "property": "Mössbauer parameters", "of": {"nucleus": "121Sb"}, "method": {"name": "r²SCAN+rVV10", "program": "our DFT code", "known_error": "In our tests its isomer shifts missed 16 measured ones by 0.5 mm/s on average, and its quadrupole couplings missed 83 measured ones of various elements, three of them Sb's, by 10% in the median."}, "notes": ["The parameters are for atoms at rest. Velocities are for the γ ray of 37.13 keV. The coupling is eQVzz, for the ground level's tabulated quadrupole moment Q of −543 mb (Stone, IAEA, INDC(NDS)-0833, 2021). A site's number counts its element's sites in the structure's order.", "The isomer shift is against InSb, from the density at the nucleus by a straight line that is fitted to the measured shifts of 16 sites. In our tests that line put InSb itself at +0.47 mm/s, and not at zero. How well it ranks similar crystals hasn't been tested. Any hyperfine field from the 4f moments of Nd is left out.", "Spin–orbit coupling is left out, which can move the gradients at and beside Sb. In our tests it moved some heavy elements' by next to nothing, and Bi's in Bi₂Se₃ by over half.", "The remaining notes are on the crystal's structure and ground state.", "Nd is calculated as trivalent, with its 4f electrons held in the core, so their moment and levels are left out. Its PAW file is pslibrary's, regenerated with an added f projector that was set by agreement with VASP.", "The ground state's values with spin–orbit coupling are our DFT code's without it, plus the changes that VASP finds in r²SCAN, since our DFT code can't add it with our PAW files that hold 4f electrons in the core."], "structure": {"cell": {"a": 9.427, "c": 6.205}, "sites": [["Nd", "6g", 0.3819, 0, 0.25], ["Ti", "2b", 0, 0, 0], ["Sb", "4d", "1/3", "2/3", 0], ["Sb", "6g", 0.7472, 0, 0.25]], "relaxed_in": "r²SCAN+rVV10", "starting_structure": "a measured one from the Crystallography Open Database"}, "values": {"sites": {"Sb1": {"isomer_shift_mm_per_s": -0.15, "quadrupole_coupling_mm_per_s": -14.13, "Vzz_1e21_V_per_m2": 32.2, "asymmetry": 0, "Vzz_axis": "along c (towards a neighbouring Sb)"}, "Sb2": {"isomer_shift_mm_per_s": 0.56, "quadrupole_coupling_mm_per_s": -3.46, "Vzz_1e21_V_per_m2": 7.89, "asymmetry": 0.34, "Vzz_axis": "along c"}}, "mean_isomer_shift_mm_per_s": 0.28}, "ground_state": {"method": "r²SCAN+rVV10", "program": "our DFT code", "energy_above_hull_meV_per_atom": 30, "magnetic_order_without_4f_moments": "none"}, "notes_on_the_results": {"notes": ["By Löwdin's projections, Sb1's valence shell holds 1.62 s and 3.59 p electrons, of which the p orbital along the axis of Vzz holds 0.98 electrons, and the two across it 1.31 each on average; Sb2's valence shell holds 1.59 s and 3.73 p electrons, of which the p orbital along the axis of Vzz holds 1.21 electrons, and the two across it 1.26 each on average. These counts move charge from anions to cations, so they compare only between sites with like neighbours, and to about 0.03 electron. In our tests such counts followed large changes of a gradient, but not always those of about 10%. In a few test crystals an s electron was worth about −19 mm/s of shift, and a p electron +1."]}, "run_times": {"this_property": ["Our DFT code, r²SCAN+rVV10 single point with electric field gradients, 2 runs (18 atoms): 18 s (216 k-points) and 20 s (490 k-points) on 16 vCPUs (AMD EPYC).", "Our DFT code, r²SCAN+rVV10 single point (18 atoms, 216 k-points): 25 s on 16 vCPUs (AMD EPYC).", "Together these used 17 vCPU-minutes."]}}